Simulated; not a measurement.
{"formula": "Na3Cr3SiS8", "space_group": "R-3m", "property": "orbital make-up of the electronic states", "method": {"name": "r²SCAN, with Löwdin's projections of the states", "program": "our DFT code", "known_error": "In our tests on 61 crystals, our DFT code and VASP agreed within 0.05 eV on a centre and 1 point on a share nine times in ten, but another choice of orbitals often changes a share by 10 to 60% of itself, and typically moves a centre by 0.1 eV, or by 0.3 for an early metal's d and 0.7 for a metal's p."}, "notes": ["Our DFT code projects the states on free atoms' orbitals, made orthogonal by Löwdin's method, and our own script averages over energy, so counts and shares are approximate.", "A shell's centre is the mean energy of the middle 80% of its filled states, over all its element's atoms, and its marks are the means around their 10% and 90% points. Its count includes its share of the bonds, so a formally empty shell has one too.", "Energies are from the valence-band top, and states are counted down to −17 eV. A shell may have gaps between its marks, so its centre is a mean and needn't be a level. Weight in a distant band can pull a mark far out, and the centre too.", "The shares of the highest filled and the lowest empty state are means over any states that are degenerate with them. Those within 0.3 eV can differ, since a flatter band nearby can outweigh that state.", "The rest of the states lies in shells that aren't named, such as most elements' outer s, or in no orbital, as between the atoms. Most metals' empty p shells aren't projected on, so their neighbours' counts and shares take in part of that weight.", "The remaining notes are on the crystal's structure and ground state.", "r²SCAN can choose the wrong magnetic order, or give one to a crystal that really has none."], "caution": "The crystal's structure or ground state is in some doubt; see the notes after the results.", "structure": {"cell": {"a": 6.984, "c": 19.878}, "sites": [["Na", "9d", 0.5, 0, 0.5], ["Cr", "9e", 0.5, 0, 0], ["Si", "3a", 0, 0, 0], ["S", "6c", 0, 0, 0.2666], ["S", "18h", 0.1609, 0.8391, 0.0646]], "relaxed_in": "r²SCAN", "starting_structure": "a calculated one from the Alexandria database"}, "values": {"filled_shells": {"Cr 3d": {"electrons_per_atom": 4.7, "centre_eV": -1.88, "lower_mark_eV": -5.1, "upper_mark_eV": -0.5}, "Si 3p": {"electrons_per_atom": 2.2, "centre_eV": null, "lower_mark_eV": null, "upper_mark_eV": -2.1}, "S 3p": {"electrons_per_atom": 4.8, "centre_eV": -2.59, "lower_mark_eV": -4.8, "upper_mark_eV": -0.7}}, "shares_within_0.3_eV_of_the_valence_band_top_percent": {"S 3p": 71, "Cr 3d": 26, "the rest": 3}, "shares_within_0.3_eV_of_the_conduction_band_bottom_percent": {"Cr 3d": 48, "S 3p": 20, "Si 3p": 2, "the rest": 30}, "shares_of_the_highest_filled_state_percent": {"S 3p": 97, "Si 3p": 1, "the rest": 1}, "shares_of_the_lowest_empty_state_percent": {"Cr 3d": 43, "S 3p": 21, "Si 3p": 1, "the rest": 35}}, "ground_state": {"method": "r²SCAN", "program": "our DFT code", "energy_above_hull_meV_per_atom": 13, "magnetic_order": "antiferromagnetic"}, "notes_on_the_results": {"notes": ["Part of Si 3p lies far down, among the s bands, which pull its lower mark down to −12.9 eV, and can pull its centre too, which comes out at −6.93 eV, so neither is given as a value.", "The remaining notes are on the crystal's structure and ground state.", "In its magnetic order, a distortion strains the crystal by up to 0.3% and shifts atoms by up to 0.03 Å, which is averaged out in the structure that is given.", "Without a U, the gap in r²SCAN of a compound with moments on an open d shell can be several times too narrow."]}, "run_times": {"this_property": ["Our DFT code, r²SCAN single point with density of states (30 atoms, 48 k-points, 384-point k-mesh for the density of states, spin-polarised): 6.6 min on 16 vCPUs (Intel Xeon)."]}}